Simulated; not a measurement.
{"formula": "BiSbF8", "space_group": "P2_1/m", "property": "dielectric response", "method": {"name": "r²SCAN perturbation theory for the field, and r²SCAN+rVV10 finite displacements for the vibrations, at 0 K", "program": "dft", "known_error": "In our tests of r²SCAN on salts of Pb or Bi, without spin–orbit coupling, the static permittivity was typically 17% from the measured one and up to 68% (12 crystals), and no electronic permittivity under 10 was compared with a measurement."}, "notes": ["The indices and the reflectance, at normal incidence, hold well below the gap and above the vibrations, and the polarisability is by Clausius and Mossotti's relation. A single permittivity is a mean over directions, and the single index and the reflectance follow from the mean electronic permittivity. The principal indices are listed lowest first, and the birefringence is their spread.", "Tensors have x along a and y in the plane of a and b, and a Born tensor is that of the atom at its site's listed position, with a row for each direction of the field. An element's sites are numbered in the structure's order.", "The listed frequencies are harmonic, at Γ and transverse, with each degenerate set given once. Stability away from Γ wasn't calculated.", "The remaining notes are on the crystal's structure and ground state.", "Without spin–orbit coupling, the gap in r²SCAN+rVV10 of a compound of Pb, Bi or Po can be far wider than the real one, as it is in PbTe and Bi₂Te₃.", "With spin–orbit coupling a gap in r²SCAN+rVV10 is usually too narrow, so it needn't be nearer the real one than the gap without."], "structure": {"cell": {"a": 6.265, "b": 6.631, "c": 7.128, "beta": 105.08}, "sites": [["Bi", "2e", 0.0764, 0.25, 0.4198], ["Sb", "2e", 0.6901, 0.25, 0.8118], ["F", "2e", 0.446, 0.25, 0.9137], ["F", "2e", 0.506, 0.25, 0.5545], ["F", "2e", 0.8831, 0.25, 0.068], ["F", "2e", 0.9546, 0.25, 0.7208], ["F", "4f", 0.1954, 0.5309, 0.6088], ["F", "4f", 0.2868, 0.0341, 0.1986]], "relaxed_in": "r²SCAN+rVV10", "starting_structure": "a guess, made by putting other elements into another crystal's structure, and relaxing or resizing it with learned potentials"}, "values": {"static_permittivity": 10.4, "electronic_permittivity": 2.5, "ionic_permittivity": 7.86, "refractive_index": 1.58, "principal_refractive_indices": [1.55, 1.568, 1.627], "birefringence": 0.077, "reflectance_below_the_gap": 0.051, "electronic_polarisability_Å3_per_formula_unit": 11.4, "static_permittivity_tensor": [[6.35, 0, -0.99], [0, 17.4, 0], [-0.99, 0, 7.34]], "electronic_permittivity_tensor": [[2.42, 0, -0.03], [0, 2.65, 0], [-0.03, 0, 2.44]], "born_charges_e": [{"site": "Bi", "mean": 4.3, "tensor": [[3.85, 0, -0.29], [0, 5.33, 0], [-0.14, 0, 3.72]]}, {"site": "Sb", "mean": 4.39, "tensor": [[4.35, 0, 0.34], [0, 4.27, 0], [-0.02, 0, 4.56]]}, {"site": "F1", "mean": -0.81, "tensor": [[-1.07, 0, 0.09], [0, -0.62, 0], [0.1, 0, -0.74]]}, {"site": "F2", "mean": -1.02, "tensor": [[-1.34, 0, -0.64], [0, -0.62, 0], [-0.44, 0, -1.09]]}, {"site": "F3", "mean": -1.17, "tensor": [[-0.66, 0, -0.33], [0, -0.59, 0], [-0.54, 0, -2.25]]}, {"site": "F4", "mean": -1.08, "tensor": [[-1.38, 0, 0.55], [0, -0.73, 0], [0.72, 0, -1.14]]}, {"site": "F5", "mean": -1.29, "tensor": [[-1.04, 0.44, -0.03], [0.67, -2.09, -0.54], [-0.03, -0.38, -0.74]]}, {"site": "F6", "mean": -1.01, "tensor": [[-0.83, 0.35, 0.17], [0.34, -1.43, -0.25], [0.18, -0.28, -0.79]]}], "infrared_active_frequencies_cm-1": [66, 71, 74, 97, 109, 140, 148, 162, 193, 201, 208, 219, 253, 254, 257, 270, 296, 306, 320, 328, 413, 527, 586, 611, 623, 633, 686], "permittivity_that_each_adds": [0.19, 0.39, 2.6, 0.77, 0.0, 0.27, 0.06, 0.3, 1.84, 0.01, 0.01, 0.18, 0.02, 0.35, 0.04, 0.25, 0.02, 0.04, 0.03, 0.07, 0.05, 0.07, 0.01, 0.13, 0.02, 0.09, 0.04], "other_optical_frequencies_cm-1": [46, 55, 71, 84, 88, 91, 100, 105, 147, 159, 163, 191, 203, 207, 241, 267, 272, 274, 286, 300, 310, 311, 393, 394, 523, 545, 616, 632, 636, 688], "highest_polar_longitudinal_frequency_cm-1": 710}, "ground_state": {"method": "r²SCAN+rVV10", "program": "dft", "energy_above_hull_meV_per_atom": 0, "magnetic_order": "none"}, "notes_on_the_results": {"notes": ["Light that passes straight through the layers has indices of 1.566 and 1.627, which differ by 0.061.", "For a field straight across the layers the static permittivity is 5.92. Of the 7.86 that the ions add to the mean permittivity, 2.60 comes from the vibration at 74 cm⁻¹ (kinetic energy 64% F and 26% Bi), 1.84 from that at 193 cm⁻¹ (90% F) and 0.77 from that at 97 cm⁻¹ (46% Bi, 28% F and 25% Sb). The lowest vibration that adds 0.1 or more is at 66 cm⁻¹ (65% F, 25% Bi and 10% Sb), and adds 0.19. The polar vibrations' mean frequency, weighted by what each adds and taken over inverse squares, is 101 cm⁻¹.", "The lowest optical vibration's kinetic energy is 91% F, and the highest one's 84% F and 16% Sb.", "The structure's symmetry forbids piezoelectricity.", "The remaining notes are on the crystal's structure and ground state.", "The crystal's relaxation began in space group P-1 with 20 atoms in the primitive cell, and ended within 0.03 Å of the higher symmetry of space group P2_1/m.", "An estimate puts this formula's other structure higher. It rests on a stored DFT result in the DFT code's r²SCAN+D4, shifted by a fit to the scale of the DFT code's r²SCAN+rVV10. Only the shift depends on a structure that a learned potential relaxed."]}, "run_times": {"this_property": ["r²SCAN+rVV10 finite-difference Γ-point phonons with their ground state (20 atoms, 36 k-points): 5.3 min on 16 vCPUs (Intel Xeon).", "r²SCAN DFPT permittivity and Born charges with their ground state (20 atoms, 36 k-points, further k-points of its own for the field's response): 25 s on 16 vCPUs (AMD EPYC).", "Together these used 91 vCPU-minutes."]}}